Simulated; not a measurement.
{"formula": "DyMn2Ge2", "space_group": "I4/mmm", "property": "Bader charges", "method": {"name": "r²SCAN, with Bader's analysis of the density", "program": "our DFT code", "known_error": "In our tests on ten compounds of lanthanides with 4f in the core, our DFT code's charge on the lanthanide was 0.03 to 0.08 e higher than VASP's, and no other element's differed by more."}, "notes": ["A Bader charge is not an oxidation state: in a salt it's usually smaller, and in an alloy it also counts how the atoms share the space.", "Our own script averages the atoms' charges, and gives any maximum of the density on a bond between two like atoms of a non-metal or metalloid to those atoms.", "Electrons between the atoms, as in an electride, count as an atom's unless the density has a maximum there.", "The remaining notes are on the crystal's structure and ground state.", "Dy is calculated as trivalent, with its 4f electrons held in the core, so their moment and levels are left out. Its PAW file is pslibrary's, regenerated with an added f projector that was set by agreement with VASP.", "r²SCAN can give a metal moments that are too large, or that the real one lacks, and can choose the wrong order.", "r²SCAN's large moments on Mn made several metals' volumes over 5% too large in our tests."], "caution": "The crystal's structure or ground state is in some doubt; see the notes after the results.", "structure": {"cell": {"a": 4.068, "c": 10.863}, "sites": [["Dy", "2a", 0, 0, 0], ["Mn", "4d", 0, 0.5, 0.25], ["Ge", "4e", 0, 0, 0.3846]], "relaxed_in": "r²SCAN", "starting_structure": "a calculated one from the Materials Project"}, "values": {"mean_charges_e": {"Dy": 1.61, "Mn": 0.4, "Ge": -1.2}, "mean_basin_volumes_Å3": {"Dy": 17.4, "Mn": 14.0, "Ge": 22.3}}, "ground_state": {"method": "r²SCAN", "program": "our DFT code", "energy_above_hull_meV_per_atom": 0, "magnetic_order_without_4f_moments": "antiferromagnetic"}, "notes_on_the_results": {"notes": ["The remaining notes are on the crystal's structure and ground state.", "In its magnetic order, a distortion shifts atoms by up to 0.03 Å, which is averaged out in the structure that is given."]}, "run_times": {"this_property": ["Our DFT code, r²SCAN single point with Bader charges (20 atoms, 400 k-points, spin-polarised): 44 s on 16 vCPUs (AMD EPYC)."]}}